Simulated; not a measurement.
{"formula": "K5Np3O12", "space_group": "P-62m", "property": "magnetic ground state among collinear orders", "method": {"name": "r²SCAN", "program": "dft", "known_error": "On compounds of Ce, Yb and the actinides in our tests, it told rightly whether a magnet has a net moment or is an antiferromagnet in 29 of 41, and gave moments to 30 of 43 that have no magnetic order."}, "notes": ["The moments are spins alone, and a site's is that within a sphere whose radius is about 0.4 of its atom's shortest bond.", "A label such as O1 counts that element's sites, in the structure's order.", "The values with spin–orbit coupling rest on a further run, with no atom moved and the spins started along c. All the others leave it out. A small change in an actinide's spin doesn't show that the coupling matters little.", "The polarisation is averaged over about 0.1 eV.", "A partly filled 5f shell has several states in r²SCAN, and a calculation can end in one that is up to 0.1 eV per atom above the lowest, with another gap and another ranking of the magnetic orders.", "The moments on neptunium are the spins alone, without the orbital moment, which opposes the spin and is usually as large or larger. The real moments on neptunium, and their order, may be quite different, or they may vanish.", "r²SCAN can give a metal moments that are too large, or that the real one lacks, and can choose the wrong order."], "caution": "Some of these results are doubtful; see the notes after them.", "values": {"magnetic_order": "ferromagnetic", "kind_of_order_is_decided_in_this_method": false, "net_moment_μB_per_formula_unit": 2.0, "magnetisation_T": 0.068, "site_moments_μB": {"Np": 0.6, "O1": -0.04, "O2": -0.04}, "spin_polarisation_at_fermi_level_percent": 100, "whole_band_gap_of_the_insulating_spin_eV": 1.86, "with_spin_orbit": {"sizes_of_spin_moments_μB": {"Np": 0.52}, "net_spin_moment_μB_per_formula_unit": 1.78}, "without_it_on_the_same_k_points": {"sizes_of_spin_moments_μB": {"Np": 0.6}, "net_spin_moment_μB_per_formula_unit": 2.0}, "list_of_orders": [{"order": "parallel spins", "energy_meV_per_magnetic_atom": 0}, {"order": "spins opposed in none of the Np–Np pairs at 3.48 Å, 1/3 at 6.11 Å and 2/3 at 6.27 Å", "energy_meV_per_magnetic_atom": 0.2}, {"order": "spins opposed in none of the Np–Np pairs at 3.48 Å, 2/3 at 6.11 Å and 2/3 at 6.27 Å", "energy_meV_per_magnetic_atom": 0.3}, {"order": "spins opposed in none of the Np–Np pairs at 3.48 Å, 2/3 at 6.11 Å and none at 6.27 Å", "energy_meV_per_magnetic_atom": 0.3}, {"order": "spins opposed in all of the Np–Np pairs at 3.48 Å, none at 6.11 Å and none at 6.27 Å", "energy_meV_per_magnetic_atom": 0.5}]}, "structure": {"cell": {"a": 10.669, "c": 3.481}, "sites": [["K", "2c", "1/3", "2/3", 0], ["K", "3f", 0.2861, 0, 0], ["Np", "3g", 0.6609, 0, 0.5], ["O", "3f", 0.5397, 0, 0], ["O", "3f", 0.7812, 0, 0], ["O", "6k", 0.2019, 0.7664, 0.5]], "relaxed_in": "r²SCAN", "starting_structure": "a calculated one from the Alexandria database"}, "ground_state": {"method": "r²SCAN", "program": "dft", "energy_above_hull_meV_per_atom": 32}, "notes_on_the_results": {"notes": ["By their coarse meshes of k-points, the list's energies can be several meV off.", "The magnetic order is undecided, since the lowest states are too close to rank with confidence. One of them has opposed spins and no net moment, and the values are for another.", "This is the lowest state found from eight collinear starts. The list's distances and energies, per Np, are from rougher runs with fewer k-points, on the structure relaxed from parallel spins. With the two compared states relaxed and with the full k-points, the best other state of short period (spins opposed in all of the pairs at 3.48 Å, none at 6.11 Å and none at 6.27 Å) lies 0.2 meV per Np higher. An order that turns over less often, as with two layers up and two down, or unevenly, as with one spin in four, lies closer to parallel spins, at +0.2 meV per Np with the full k-points, but isn't counted as the best other state. The list leaves out further states, from +0.8 up.", "It is a half-metal, with its gap in the minority spin. r²SCAN puts the filled 5f levels of neptunium too high and the empty ones too low, which can close a gap, and then makes its magnetic order and spin polarisation unreliable. Such salts are usually insulators, so the real crystal may well have a gap."]}}